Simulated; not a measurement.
{"reaction": "[InH2Cl]2 → 2 InH2Cl", "what": "Splitting the dimer of chlorodihydridoindium, in the gas", "about": "Each species is calculated as one uncharged molecule in vacuum, in its lowest form found, whatever its form in a real solid, liquid or vapour. Molecules are chosen to fill series, and some have never been made.", "series": ["Splitting the dimer of MH2Cl, in the gas", "Splitting the dimer of InH2Z, in the gas"], "method": {"program": "The DFT code, in Gaussian basis sets, with all electrons and scalar relativity (X2C).", "structures": "Shapes, conformers and spins were searched with the learned potential OrbMol-v2. The lowest few of each spin were then relaxed in PBE0-D3(BJ), which also gave the harmonic vibrations. That used x2c-TZVPPall on C and H, and the energies' basis on other atoms.", "energies": "Single points on those structures, each with a search for lower electronic states, in x2c-TZVPPall (quadruple zeta from K on) with added diffuse functions, and with no counterpoise correction. Open shells are unrestricted, and so is a singlet where that lowers it. Each species has the spin that is lowest in ωB97M-V, which is the main method. ωB97M(2) is a double hybrid.", "CCSD(T)": "On restricted Hartree–Fock orbitals, in x2c-TZVPPall, plus MP2's change on going to x2c-QZVPPall with added diffuse functions. Hf to Hg instead have cc-pwCVTZ-PP and cc-pwCVQZ-PP, with core potentials. The valence is correlated, with any shells just under it, and the rest is frozen. It isn't extrapolated to a complete basis.", "thermal_terms": "An ideal gas at 1 bar, of rigid rotors with PBE0-D3(BJ)'s unscaled harmonic vibrations. The entropy of modes under about 100 cm⁻¹ is damped by Grimme's formula. Only one conformer counts, so entropies and free energies of floppy molecules are rough. All the methods share these terms, and the spin–orbit shift.", "charges_and_bond_orders": "Intrinsic charges and spin populations come from the DFT code's own form of intrinsic atomic orbitals, and bond orders are Wiberg–Mayer indices in similar orbitals.", "spin_orbit_coupling": "Its shift is that of self-consistent two-component PBE0, in a triple-zeta basis with spin–orbit core potentials on heavy atoms. A light degenerate radical has its first-order lowering instead, and a free F, Cl or Br atom has its hydride's shift plus that lowering (an atom's from the DFT code's built-in PBE atom)."}, "check_against_measurements": "This reaction counts as unchecked, as the check had too few cases like it. On 20 measured enthalpies of splitting dimers (halides of Li, Na, K, Al, Ga, In, Sn and Fe, and Al2Me6), ωB97M-V is off by a mean of 5 kJ/mol (3.1%), and passes the marks that were set beforehand.", "check_of_the_search": "Of 139 random reactions that were searched again, with 2.5 times the effort and other random starts, 0 of 263 species and 2 of 32 saddles came out over 4 kJ/mol lower. The largest fall in a barrier was 41 kJ/mol (13%). The reaction enthalpies moved by a mean of 0.1 kJ/mol (0.04%). That leaves out 1 whose repeat hadn't ended.", "products_less_reactants": {"enthalpy_at_298_K_kJ_per_mol": {"ωB97M-V": 131.2, "PBE0-D3(BJ)": 128.6, "r²SCAN-D4": 135.3, "ωB97M(2)": 133.5, "CCSD(T)": 132.0}, "agreement": "The 5 values agree on its sign. They span 7 kJ/mol, or 5% of ωB97M-V's.", "its_parts_kJ_per_mol": {"ωB97M-V electronic energy": 138.0, "spin–orbit shift": -0.3, "PBE0-D3(BJ) zero-point energy": -6.6, "heating to 298 K": 0.1}, "PBE0-D3(BJ)_entropy_at_298_K_J_per_mol_K": 164, "ωB97M-V_Gibbs_energy_at_1_bar_kJ_per_mol": {"298 K": 82, "500 K": 48, "700 K": 15}, "D3(BJ)_dispersion's_part_of_PBE0's_value_kJ_per_mol": 11.6}, "ceilings_on_the_rate": {"method": "A rough ceiling, as no path was searched: the equilibrium constant, times the rate at which the two products would rejoin if every collision of hard spheres 5 Å across did so, and at most kT/h. A barrier to rejoining, a change of spin or the need to line up makes the real rate lower, perhaps by powers of ten. It's the forward rate alone, in the high-pressure limit, so a small molecule at a reactor's pressure can be far slower, and a surface far faster. The rates aren't checked against measurements, and an error of 10 kJ/mol changes one 8-fold at 300 °C. The methods share their entropies, whose error can be tenfold too, and isn't in the spread.", "200 °C": {"log10_of_the_rate_per_s": {"ωB97M-V": 3.5, "PBE0-D3(BJ)": 3.8, "r²SCAN-D4": 3.1, "ωB97M(2)": 3.3, "CCSD(T)": 3.4}, "spread_across_methods_in_powers_of_ten": 0.7, "in_ωB97M-V": {"set_by": "the products' parting", "ΔH_kJ_per_mol": 129, "log10_of_the_prefactor_of_exp(−ΔH/RT)_per_s": 17.7}}, "300 °C": {"log10_of_the_rate_per_s": {"ωB97M-V": 6.0, "PBE0-D3(BJ)": 6.3, "r²SCAN-D4": 5.6, "ωB97M(2)": 5.8, "CCSD(T)": 6.0}, "spread_across_methods_in_powers_of_ten": 0.6, "in_ωB97M-V": {"set_by": "the products' parting", "ΔH_kJ_per_mol": 127, "log10_of_the_prefactor_of_exp(−ΔH/RT)_per_s": 17.6}}, "400 °C": {"log10_of_the_rate_per_s": {"ωB97M-V": 7.8, "PBE0-D3(BJ)": 8.0, "r²SCAN-D4": 7.4, "ωB97M(2)": 7.6, "CCSD(T)": 7.7}, "spread_across_methods_in_powers_of_ten": 0.5, "in_ωB97M-V": {"set_by": "the products' parting", "ΔH_kJ_per_mol": 126, "log10_of_the_prefactor_of_exp(−ΔH/RT)_per_s": 17.5}}}, "species": [{"species": "[InH2Cl]2", "name": "chlorodihydridoindium dimer", "formula": "H4Cl2In2", "spin": "singlet", "starts_relaxed": {"by the learned potential": 48, "by DFT, until clearly higher": 5}, "in_PBE0-D3(BJ)": {"bonds_to_the_centre": [{"ligand": "H", "count": 4, "distances_Å": {"In–H": 1.701}, "bond_order": 0.92, "relaxed_force_constant_N_per_m": 206, "ligand's_intrinsic_charge_e": -0.16}, {"ligand": "Cl", "count": 2, "binds": "bridging", "distances_Å": {"In–Cl": [2.558, 2.558]}, "sum_of_those_bonds'_orders": 1.01, "ligand's_intrinsic_charge_e": -0.35}], "angles_degrees": {"Cl–In–Cl": [87], "Cl–In–H": [104], "H–In–H": [140]}, "distance_between_the_centres_Å": 3.701, "bond_order_between_the_centres": 0.03, "centre's_charge_e": {"intrinsic": 0.67, "Bader": 1.28}, "dipole_moment_D": 0.01, "highest_filled_level_eV": -8.32, "orbital_gap_eV": 7.03, "zero_point_energy_kJ_per_mol": 73.6, "entropy_at_298_K_J_per_mol_K": 389, "strongest_harmonic_infrared_bands_[cm⁻¹,km/mol]": [[236, 199], [563, 336], [596, 230], [1879, 118], [1900, 379]], "atoms_Å": "In 0.000 0.000 0.000; H -1.658 0.067 -0.374; H 1.385 0.986 -0.032; Cl 0.781 -2.220 -1.003; In 0.865 -3.361 1.284; H 2.523 -3.434 1.656; H -0.521 -4.345 1.312; Cl 0.086 -1.142 2.289"}}, {"species": "InH2Cl", "name": "chlorodihydridoindium", "formula": "H2ClIn", "spin": "singlet", "starts_relaxed": {"by the learned potential": 16, "by DFT, until clearly higher": 3}, "in_PBE0-D3(BJ)": {"bonds_to_the_centre": [{"ligand": "H", "count": 2, "distances_Å": {"In–H": 1.706}, "bond_order": 0.91, "relaxed_force_constant_N_per_m": 203, "ligand's_intrinsic_charge_e": -0.17}, {"ligand": "Cl", "count": 1, "distances_Å": {"In–Cl": 2.345}, "bond_order": 0.9, "relaxed_force_constant_N_per_m": 194, "ligand's_intrinsic_charge_e": -0.42}], "angles_degrees": {"Cl–In–H": [112], "H–In–H": [135]}, "centre's_charge_e": {"intrinsic": 0.76, "Bader": 1.26}, "dipole_moment_D": 2.86, "highest_filled_level_eV": -8.23, "orbital_gap_eV": 6.22, "zero_point_energy_kJ_per_mol": 33.5, "entropy_at_298_K_J_per_mol_K": 276, "strongest_harmonic_infrared_bands_[cm⁻¹,km/mol]": [[347, 78], [542, 96], [572, 142], [1867, 53], [1878, 217]], "atoms_Å": "In 0.000 0.000 0.000; H 0.416 -1.209 -1.130; H -0.088 1.703 -0.028; Cl -0.590 -0.892 2.087"}}], "notes_on_the_results": {"remarks": ["The dimer is bridged by 2 Cl."]}, "run_times": ["search over shapes, conformers and spins, with the learned potential OrbMol-v2, 2 runs (4 to 8 atoms): 16 to 59 s each on 4 vCPUs (AMD EPYC).", "PBE0-D3(BJ) relaxations and vibrations, in the DFT code, 2 runs (4 to 8 atoms): 99 to 706 s each on 4 vCPUs (AMD EPYC).", "single points in four functionals, with PBE0's charges and bond orders, in the DFT code, 2 runs (4 to 8 atoms): 36 to 113 s each on 4 vCPUs (AMD EPYC).", "PBE0 single points without and with spin–orbit coupling, in the DFT code, 2 runs (4 to 8 atoms): 8 to 9 s each on 4 vCPUs (AMD EPYC).", "CCSD(T) in a triple-zeta basis, and MP2 in a quadruple-zeta one, in the DFT code (8 atoms): 41 s on 16 vCPUs (AMD EPYC).", "CCSD(T) in a triple-zeta basis, and MP2 in a quadruple-zeta one, in the DFT code (4 atoms): 15 s on 4 vCPUs (AMD EPYC)."]}